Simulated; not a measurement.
{"formula": "SrMgGaGe2", "space_group": "I-4m2", "property": "relaxed structure and formation energy", "method": {"name": "r²SCAN", "program": "dft", "known_error": "On alloys and other crystals with few anions or none in our tests, it missed measured formation enthalpies by 0.05 eV per atom and volumes by 1.5% on average. Its competing phases and elements may have used any of our builds. Put on one zero, their energies agreed within 0.13 meV per atom in nine of ten, but about one magnetic run in fifty ended in another state."}, "notes": ["A learned potential took the relaxation's first steps, and DFT finished it. No distortion of lower symmetry was looked for, except any that an order of spins or orbitals brings, so the crystal may be unstable against one.", "The hull is built from a list of measured and predicted phases of these elements, in the same method. Most of those were relaxed by a learned potential and then loosely by DFT, which in a few left the potential's cell as it was.", "The states at the Fermi level are averaged over about 0.1 eV.", "The formation energy is relative to fcc Sr (ferromagnetic in r²SCAN, unlike the real metal; the moments lower that metal by about 8 meV per Sr atom), hcp Mg, α-Ga and diamond Ge.", "Our list of phases has no other structure of this formula, so none was compared."], "structure": {"cell": {"a": 4.326, "c": 11.962}, "sites": [["Sr", "2a", 0, 0, 0], ["Mg", "2c", 0, 0.5, 0.25], ["Ga", "2d", 0, 0.5, 0.75], ["Ge", "4e", 0, 0, 0.3859]], "relaxed_in": "r²SCAN", "before_relaxation": {"source": "a calculated one from the Alexandria database", "space_group": "I-4m2", "cell": {"a": 4.381, "c": 11.973}, "sites": [["Sr", "2a", 0, 0, 0], ["Mg", "2c", 0, 0.5, 0.25], ["Ga", "2d", 0, 0.5, 0.75], ["Ge", "4e", 0, 0, 0.3877]]}}, "values": {"formation_energy_eV_per_atom": -0.439, "energy_above_hull_meV_per_atom": 52, "cohesive_energy_eV_per_atom": 3.26, "band_gap_eV": 0.0, "states_at_fermi_level_per_eV_per_atom": 0.33, "unenhanced_sommerfeld_coefficient_mJ_per_K2_per_mol_of_atoms": 0.78, "density_g_per_cm3": 4.85, "volume_Å3_per_atom": 22.39, "magnetic_order": "none", "dimensions_of_bonding": 3, "is_polar": false, "nearest_neighbours_Å": {"Ga–Ge": 2.71, "Mg–Ge": 2.71, "Sr–Ge": 3.35}, "neighbours": {"Sr": "8 Ge at 3.35 Å, 4 Mg at 3.69 Å and 4 Ga at 3.69 Å", "Mg": "4 Ge at 2.71 Å, 4 Ga at 3.06 Å and 4 Sr at 3.69 Å", "Ga": "4 Ge at 2.71 Å, 4 Mg at 3.06 Å and 4 Sr at 3.69 Å", "Ge": "2 Mg at 2.71 Å, 2 Ga at 2.71 Å, 1 Ge at 2.73 Å and 4 Sr at 3.35 Å"}, "lowest_mixture_of_other_formulas": [{"formula": "Sr3Ga4Ge6", "space_group": "C2/m", "share_of_atoms": 0.325, "formation_energy_eV_per_atom": -0.468, "structure_is_by_analogy": true}, {"formula": "Mg2Ge", "space_group": "Fm-3m", "share_of_atoms": 0.3, "formation_energy_eV_per_atom": -0.351, "structure_is_from": "the Materials Project"}, {"formula": "SrGaGe", "space_group": "P6_3/mmc", "share_of_atoms": 0.3, "formation_energy_eV_per_atom": -0.636, "structure_is_from": "the Materials Project"}, {"formula": "SrGe2", "space_group": "P-3m1", "share_of_atoms": 0.075, "formation_energy_eV_per_atom": -0.572, "structure_is_from": "the Materials Project"}], "energy_above_that_mixture_meV_per_atom": 52}, "notes_on_the_results": {"notes": ["No moments survive from a start with parallel spins."]}, "run_times": {"relaxation_and_ground_state": ["The learned potential PET-MAD, first guess at the structure, which DFT may not use (5 atoms): 12 s on 4 vCPUs (AMD EPYC).", "r²SCAN single point, 4 runs (5 atoms): from 9 s (100 k-points, spin-polarised) to 14 s (800 k-points) on 4 vCPUs (AMD EPYC), summing to 41 s.", "r²SCAN relaxation, 2 runs (5 atoms, 4 steps): 10 s (400 k-points) and 21 s (800 k-points) on 4 vCPUs (AMD EPYC).", "r²SCAN single point with band energies (5 atoms, 400 k-points, bands at 184 k-points): 22 s on 4 vCPUs (AMD EPYC).", "Together these used 7.1 vCPU-minutes."]}}